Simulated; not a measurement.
{"formula": "Cs2Ag2PuSe4", "space_group": "C2/m", "property": "relaxed structure and formation energy", "method": {"name": "r²SCAN+rVV10", "program": "dft", "known_error": "On compounds of Pa to Cm in our tests, with or without rVV10, it missed over 50 measured formation enthalpies by 0.07 to 0.08 eV per atom and 147 volumes by 2.2% on average."}, "notes": ["A learned potential took the relaxation's first steps, and DFT finished it. No distortion of lower symmetry was looked for, except any that an order of spins or orbitals brings, so the crystal may be unstable against one.", "The values with spin–orbit coupling rest on a further run, with no atom moved and the spins started along c. All the others leave it out. With Pa to Cm we haven't tested the coupling's effect on the formation energy against measurement, and it can differ much between functionals and between programs.", "The hull is built from a list of measured and predicted phases of these elements, in the same method. Most of those were relaxed by a learned potential and then loosely by DFT, which in a few left the potential's cell as it was.", "In our tests the cohesive energies of 22 transition metals missed by 0.4 eV per atom on average, and a compound carries its elements' errors in proportion.", "In our tests the cohesive energies of Th to Cm missed by up to 1 eV per atom.", "The density takes Pu's mass number as 244.", "A label such as Se1 counts that element's sites, in the structure's order.", "The formation energy is relative to bcc Cs, fcc Ag, distorted δ-Pu (not its usual form, antiferromagnetic in r²SCAN+rVV10, unlike the real metal) and trigonal Se.", "Our list of phases has no other structure of this formula, so none was compared.", "A partly filled 5f shell has several states in r²SCAN, and a calculation can end in one that is up to 0.1 eV per atom above the lowest, with another gap and another ranking of the magnetic orders.", "The moments on plutonium are the spins alone, without the orbital moment, which opposes the spin and is usually as large or larger. The real moments on plutonium, and their order, may be quite different, or they may vanish. With five 5f electrons plutonium's real moment is about 1 μB at most, and with six it is zero, so a larger spin here doesn't mean a larger real moment.", "Plutonium has no stable isotope, so this crystal is radioactive.", "r²SCAN+rVV10 can choose the wrong magnetic order, or give one to a crystal that really has none."], "caution": "Some of these results are doubtful; see the notes after them.", "structure": {"cell": {"a": 15.569, "b": 4.289, "c": 8.388, "beta": 108.64}, "sites": [["Cs", "4i", 0.1353, 0, 0.5682], ["Ag", "4i", 0.3185, 0, 0.0198], ["Pu", "2a", 0, 0, 0], ["Se", "4i", 0.1889, 0, 0.1784], ["Se", "4i", 0.4875, 0, 0.2219]], "relaxed_in": "r²SCAN+rVV10", "before_relaxation": {"source": "a calculated one from the Alexandria database", "space_group": "C2/m", "cell": {"a": 15.73, "b": 4.347, "c": 8.516, "beta": 108.28}, "sites": [["Cs", "4i", 0.1358, 0, 0.5707], ["Ag", "4i", 0.3202, 0, 0.0177], ["Pu", "2a", 0, 0, 0], ["Se", "4i", 0.1884, 0, 0.1764], ["Se", "4i", 0.4884, 0, 0.2186]]}}, "values": {"formation_energy_eV_per_atom": -1.19, "energy_above_hull_meV_per_atom": 0, "cohesive_energy_eV_per_atom": 3.68, "band_gap_eV": 0.29, "gap_is_direct": false, "least_direct_gap_eV": 0.53, "density_g_per_cm3": 6.52, "volume_Å3_per_atom": 29.48, "magnetic_order": "antiferromagnetic", "kind_of_order_is_decided_in_this_method": false, "net_moment_μB_per_formula_unit": 0.0, "formation_energy_with_spin_orbit_eV_per_atom": -1.193, "band_gap_with_spin_orbit_eV": 0.3, "dimensions_of_bonding": 3, "is_polar": false, "nearest_neighbours_Å": {"Ag–Se": 2.63, "Pu–Se": 2.84, "Cs–Se": 3.59}, "neighbours": {"Cs": "7 Se at 3.59 to 3.75 Å", "Ag": "4 Se (1 at 2.63, 2 at 2.69 and 1 at 2.75 Å) and 2 Ag at 2.97 Å [AgSe₄ tetrahedron, angles 104 to 115°]", "Pu": "6 Se (2 at 2.84 and 4 at 2.89 Å) [PuSe₆ octahedron, angles 84 to 96°]", "Se1": "3 Ag (2 at 2.69 and 1 at 2.75 Å), 1 Pu at 2.84 Å and 3 Cs (2 at 3.59 and 1 at 3.62 Å)", "Se2": "1 Ag at 2.63 Å, 2 Pu at 2.89 Å and 4 Cs (2 at 3.68 and 2 at 3.75 Å)"}, "shortest_distances_of_other_pairs_Å": {"Ag–Pu": 3.59, "Cs–Ag": 3.93, "Cs–Cs": 4.0}, "lowest_mixture_of_other_formulas": [{"formula": "CsAgPuSe3", "space_group": "Cmcm", "share_of_atoms": 0.444, "formation_energy_eV_per_atom": -1.336, "structure_is_by_analogy": true}, {"formula": "Cs2Ag4Se3", "space_group": "C2/m", "share_of_atoms": 0.333, "formation_energy_eV_per_atom": -0.629, "structure_is_by_analogy": true}, {"formula": "CsPuSe2", "space_group": "P6_3/mmc", "share_of_atoms": 0.148, "formation_energy_eV_per_atom": -1.832, "structure_is_from": "Alexandria"}, {"formula": "Cs2Se2", "space_group": "Pbam", "share_of_atoms": 0.074, "formation_energy_eV_per_atom": -1.179, "structure_is_by_analogy": true}], "energy_above_that_mixture_meV_per_atom": -27}, "notes_on_the_results": {"notes": ["Through its 4 Se, Ag shares edges with 2 Ag and 2 Pu, and corners with 2 Ag (Ag–Se–Ag 106°) and 1 Pu. Through its 6 Se, Pu shares edges with 4 Ag and 2 Pu, and corners with 2 Ag. That count leaves out Cs.", "The magnetic order is undecided, since the lowest states are too close to rank with confidence.", "Its gap is called direct or indirect in the zone of the magnetic cell, which is twice as large as the crystal's primitive cell and folds its bands. r²SCAN puts the filled 5f levels of plutonium too high and the empty ones too low, so the real gap may be much wider than r²SCAN's.", "Spin–orbit coupling changes the gap by at most a third, and on average narrows the direct gaps by under a third of the least one, so the bands are taken not to be inverted by it. Its band edges weren't searched for again with spin–orbit coupling, so its gap with that may be too wide."]}, "run_times": {"relaxation_and_ground_state": ["The learned potential PET-OMat, first guess at the structure, which DFT may not use (9 atoms): 9 s on 4 vCPUs (AMD EPYC).", "r²SCAN+rVV10 single point, 5 runs (9 atoms, spin-polarised): from 88 s (72 k-points, light settings) to 2.4 min (36 k-points) on 4 vCPUs (Intel Xeon), summing to 9.0 min.", "r²SCAN+rVV10 single point, 9 runs (spin-polarised): from 40 s (18 atoms, 30 k-points, light settings) to 3.8 min (18 atoms, 80 k-points) on 16 vCPUs (Intel Xeon), summing to 13 min.", "r²SCAN+rVV10 relaxation (9 atoms, 80 k-points, spin-polarised, 7 steps): 3.6 min on 16 vCPUs (Intel Xeon).", "r²SCAN+rVV10 single point with band energies, 3 runs (18 atoms, spin-polarised): from 2.4 min (36 k-points, bands at 11 k-points) to 3.5 min (80 k-points, bands at 89 k-points) on 16 vCPUs (Intel Xeon), summing to 9.2 min.", "r²SCAN+rVV10+SOC single point with band energies (18 atoms, 36 k-points, bands at 11 k-points): 17 min on 16 vCPUs (Intel Xeon).", "Together these used 12 vCPU-hours."]}}